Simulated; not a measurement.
{"formula": "MgAu4Ga", "space_group": "Cmmm", "property": "Bader charges", "method": {"name": "r²SCAN, with Bader's analysis of the density", "program": "our DFT code", "known_error": "In our tests on over 100 crystals, our DFT code's and VASP's mean charges of an element differed by 0.01 e in the median, and by about 0.3 e at most, in perchlorates, where our DFT code's match a calculation with all the electrons."}, "notes": ["Sites are numbered by element in the order of the structure's list, and are given only where an element's atoms differ by 0.05 e or more.", "A Bader charge is not an oxidation state: in a salt it's usually smaller, and in an alloy it also counts how the atoms share the space.", "Our own script averages the atoms' charges, and gives any maximum of the density on a bond between two like atoms of a non-metal or metalloid to those atoms.", "Electrons between the atoms, as in an electride, count as an atom's unless the density has a maximum there.", "The values leave out spin–orbit coupling."], "values": {"mean_charges_e": {"Mg": 1.65, "Au": -0.59, "Ga": 0.71}, "charges_of_unlike_sites_e": {"Au1": -0.63, "Au2": -0.55}, "mean_basin_volumes_Å3": {"Mg": 5.4, "Au": 21.2, "Ga": 12.8}}, "structure": {"cell": {"a": 4.784, "b": 8.945, "c": 4.809}, "sites": [["Mg", "2a", 0, 0, 0], ["Au", "4i", 0, 0.3412, 0], ["Au", "4j", 0, 0.1586, 0.5], ["Ga", "2c", 0.5, 0, 0.5]], "relaxed_in": "r²SCAN", "starting_structure": "a calculated one from the Alexandria database"}, "ground_state": {"method": "r²SCAN", "program": "our DFT code", "energy_above_hull_meV_per_atom": 58, "magnetic_order": "none"}, "run_times": {"this_property": ["Our DFT code, r²SCAN single point with Bader charges (6 atoms, 800 k-points): 24 s on 4 vCPUs (AMD EPYC)."]}}